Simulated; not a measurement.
{"formula": "OsSeS", "space_group": "P2_1/c", "property": "relaxed structure and formation energy", "method": {"name": "r²SCAN", "program": "dft", "known_error": "On compounds other than oxides and halides in our tests, it missed measured formation enthalpies by 0.06 eV per atom and volumes by 1.6% on average. Its competing phases and elements may have used any of our builds. Put on one zero, their energies agreed within 0.13 meV per atom in nine of ten, but about one magnetic run in fifty ended in another state."}, "notes": ["A learned potential took the relaxation's first steps, and DFT finished it. No distortion of lower symmetry was looked for, except any that an order of spins or orbitals brings, so the crystal may be unstable against one.", "The values with spin–orbit coupling rest on a further run, with no atom moved. All the others leave it out.", "The hull is built from a list of measured and predicted phases of these elements, in the same method. Most of those were relaxed by a learned potential and then loosely by DFT, which in a few left the potential's cell as it was.", "In our tests the cohesive energies of 22 transition metals missed by 0.4 eV per atom on average, and a compound carries its elements' errors in proportion.", "The formation energy is relative to hcp Os, trigonal Se and orthorhombic S₈.", "Our list of phases has no other structure of this formula, so none was compared."], "caution": "Some of these results are doubtful; see the notes after them.", "values": {"formation_energy_eV_per_atom": -0.351, "energy_above_hull_meV_per_atom": 31, "cohesive_energy_eV_per_atom": 4.89, "band_gap_eV": 0.27, "gap_is_direct": false, "least_direct_gap_eV": 0.75, "density_g_per_cm3": 9.79, "volume_Å3_per_atom": 17.03, "magnetic_order": "none", "formation_energy_with_spin_orbit_eV_per_atom": -0.342, "band_gap_with_spin_orbit_eV": 0.24, "least_direct_gap_with_spin_orbit_eV": 0.59, "dimensions_of_bonding": 3, "is_polar": false, "nearest_neighbours_Å": {"Os–S": 2.35, "Os–Se": 2.45}, "neighbours": {"Os": "3 S (2 at 2.35 and 1 at 2.36 Å) and 3 Se (1 at 2.45, 1 at 2.47 and 1 at 2.48 Å) [OsS₃Se₃ octahedron, angles 79 to 100°]", "Se": "3 Os (1 at 2.45, 1 at 2.47 and 1 at 2.48 Å) and 1 S at 2.48 Å", "S": "3 Os (2 at 2.35 and 1 at 2.36 Å) and 1 Se at 2.48 Å"}, "shortest_distances_of_other_pairs_Å": {"Os–Os": 3.6}, "lowest_mixture_of_other_formulas": [{"formula": "OsS2", "space_group": "Pa-3", "share_of_atoms": 0.5, "formation_energy_eV_per_atom": -0.496, "structure_is_from": "the Materials Project"}, {"formula": "OsSe2", "space_group": "Pa-3", "share_of_atoms": 0.5, "formation_energy_eV_per_atom": -0.269, "structure_is_from": "the Materials Project"}], "energy_above_that_mixture_meV_per_atom": 31}, "structure": {"cell": {"a": 6.018, "b": 5.819, "c": 6.01, "beta": 103.84}, "sites": [["Os", "4e", 0.2391, 0.0096, 0.2462], ["Se", "4e", 0.3523, 0.626, 0.147], ["S", "4e", 0.1402, 0.1252, 0.858]], "relaxed_in": "r²SCAN", "before_relaxation": {"source": "a calculated one from the Alexandria database", "space_group": "P2_1/c", "cell": {"a": 6.053, "b": 5.851, "c": 6.044, "beta": 103.7}, "sites": [["Os", "4e", 0.2385, 0.0103, 0.2459], ["Se", "4e", 0.3531, 0.6266, 0.1461], ["S", "4e", 0.1392, 0.1258, 0.8591]]}}, "notes_on_the_results": {"notes": ["With a gap as narrow as this crystal's, r²SCAN can put the wrong valley lowest, as it does in Ge.", "Through its 3 S, Os shares an edge with 1 Os, and corners with 4 Os (Os–S–Os 121°). That count leaves out Se.", "No moments survive from a start with parallel spins.", "The band gap is indirect, from the zone-boundary point k = (0.5, 0, 0) to Γ. The least direct gap lies at Γ. Here k is in the reciprocal axes of the conventional cell.", "In r²SCAN, a gap as narrow as this crystal's is often half the real one, or less."]}, "run_times": {"relaxation_and_ground_state": ["The learned potential PET-MAD, first guess at the structure, which DFT may not use (12 atoms): 10 s on 4 vCPUs (Intel Xeon).", "r²SCAN single point, 6 runs (12 atoms): from 7 s (64 k-points, light settings) to 27 s (180 k-points) on 4 vCPUs (Intel Xeon), summing to 96 s.", "r²SCAN relaxation (12 atoms, 90 k-points, 7 steps): 9 s on 16 vCPUs (Intel Xeon).", "r²SCAN single point with band energies (12 atoms, 120 k-points, bands at 202 k-points): 17 s on 16 vCPUs (Intel Xeon).", "r²SCAN single point with band energies (12 atoms, 120 k-points, bands at 10 k-points): 13 s on 4 vCPUs (Intel Xeon).", "r²SCAN+SOC single point with band energies (12 atoms, 64 k-points, bands at 14 k-points): 14 s on 16 vCPUs (Intel Xeon).", "Together these used 19 vCPU-minutes."]}}